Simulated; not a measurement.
{"formula": "C10H10O4", "space_group": "P-1", "property": "orbital make-up of the electronic states", "method": {"name": "r²SCAN+rVV10, with Löwdin's projections of the states", "program": "our DFT code", "known_error": "In our tests on 61 crystals, our DFT code and VASP agreed within 0.05 eV on a centre and 1 point on a share nine times in ten, but another choice of orbitals often changes a share by 10 to 60% of itself, and typically moves a centre by 0.1 eV, or by 0.3 for an early metal's d and 0.7 for a metal's p."}, "notes": ["Our DFT code projects the states on free atoms' orbitals, made orthogonal by Löwdin's method, and our own script averages over energy, so counts and shares are approximate.", "A shell's centre is the mean energy of the middle 80% of its filled states, over all its element's atoms, and its marks are the means around their 10% and 90% points. Its count includes its share of the bonds, so a formally empty shell has one too.", "Energies are from the valence-band top, and states are counted down to −12 eV. A shell may have gaps between its marks, so its centre is a mean and needn't be a level. Weight in a distant band can pull a mark far out, and the centre too.", "The shares of the highest filled and the lowest empty state are means over any states that are degenerate with them. Those within 0.3 eV can differ, since a flatter band nearby can outweigh that state.", "The rest of the states lies in shells that aren't named, such as most elements' outer s, or in no orbital, as between the atoms.", "The remaining notes are on the crystal's structure and ground state.", "In a crystal of molecules, the gap in r²SCAN+rVV10 was typically 35 to 45% narrower than by G₀W₀ in our tests."], "caution": "Some of these results are doubtful; see the notes after them.", "values": {"filled_shells": {"C 2p": {"electrons_per_atom": 2.7, "centre_eV": -4.45, "lower_mark_eV": -8.8, "upper_mark_eV": -0.7}, "H 1s": {"electrons_per_atom": 0.7, "centre_eV": -5.18, "lower_mark_eV": -10.0, "upper_mark_eV": -2.3}, "O 2p": {"electrons_per_atom": 4.6, "centre_eV": -3.62, "lower_mark_eV": -8.0, "upper_mark_eV": -0.7}}, "shares_within_0.3_eV_of_the_valence_band_top_percent": {"C 2p": 84, "O 2p": 11, "H 1s": 4, "the rest": 1}, "shares_within_0.3_eV_of_the_conduction_band_bottom_percent": {"C 2p": 77, "O 2p": 17, "H 1s": 1, "the rest": 4}, "shares_of_the_highest_filled_state_percent": {"C 2p": 89, "H 1s": 6, "O 2p": 5}, "shares_of_the_lowest_empty_state_percent": {"C 2p": 78, "O 2p": 16, "H 1s": 1, "the rest": 6}}, "structure": {"cell": {"a": 5.907, "b": 7.868, "c": 9.902, "alpha": 76.4, "beta": 81.61, "gamma": 75.22}, "sites": [["C", "2i", 0.0444, 0.3132, 0.3998], ["C", "2i", 0.0618, 0.0349, 0.7738], ["C", "2i", 0.0754, 0.1513, 0.3418], ["C", "2i", 0.0941, 0.8703, 0.7355], ["C", "2i", 0.1334, 0.8261, 0.2591], ["C", "2i", 0.274, 0.012, 0.3713], ["C", "2i", 0.2839, 0.2547, 0.985], ["C", "2i", 0.3047, 0.8504, 0.3305], ["C", "2i", 0.3017, 0.7214, 0.7801], ["C", "2i", 0.3817, 0.3303, 0.0827], ["H", "2i", 0.1052, 0.3297, 0.966], ["H", "2i", 0.1528, 0.7, 0.2274], ["H", "2i", 0.192, 0.0535, 0.8315], ["H", "2i", 0.1803, 0.4178, 0.5164], ["H", "2i", 0.2883, 0.1129, 0.0279], ["H", "2i", 0.2465, 0.5983, 0.8327], ["H", "2i", 0.396, 0.2633, 0.8867], ["H", "2i", 0.4044, 0.0328, 0.4276], ["H", "2i", 0.4275, 0.6901, 0.6921], ["H", "2i", 0.4587, 0.7438, 0.3563], ["O", "2i", 0.1355, 0.5649, 0.6086], ["O", "2i", 0.222, 0.3145, 0.4659], ["O", "2i", 0.2928, 0.4706, 0.1203], ["O", "2i", 0.4151, 0.7775, 0.8758]], "relaxed_in": "r²SCAN+rVV10", "starting_structure": "a measured one from the Crystallography Open Database"}, "ground_state": {"method": "r²SCAN+rVV10", "program": "our DFT code", "energy_above_hull_meV_per_atom": 177, "magnetic_order": "none"}, "notes_on_the_results": {"notes": ["What a shell has below the lowest energy that is counted, as in the 2s bands of N, O and F, is left out, so its count can be short. That limit may run through a band here, so the marks and centres of H 1s may depend on it.", "The remaining notes are on the crystal's structure and ground state.", "Its volume ends 6% smaller than in the measured structure from which it began. The calculation leaves out thermal and zero-point expansion."]}, "run_times": {"this_property": ["Our DFT code, r²SCAN+rVV10 single point with density of states (48 atoms, 60 k-points, 480-point k-mesh for the density of states): 55 s on 16 vCPUs (AMD EPYC)."]}}